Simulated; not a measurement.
{"formula": "InAlAs2", "space_group": "I-42d", "property": "thermal expansion", "method": {"name": "the quasi-harmonic approximation to first order (Grüneisen's relation), by finite displacements in r²SCAN+rVV10", "program": "The DFT code for the forces and stresses, with our own scripts for the phonons and their sums", "known_error": "In our test of r²SCAN on 31 insulators without moments, mostly simple and all bonded in three dimensions, the mean coefficient near 300 K was typically 9% from the measured one, and nine in ten were within 20%, while the seven whose axes were compared, all uniaxial, were typically 1 × 10⁻⁶/K off along an axis and 4 at worst, which a crystal that expands more may exceed."}, "notes": ["The phonons are frozen waves at 3 special wavevectors, in supercells of up to 32 atoms, with the crystal pulled and pushed by up to 0.8%.", "The modes and the stiffness are kept as at 0 K, so above 300 K a real crystal's coefficient usually rises further than these do.", "The full quasi-harmonic approximation, which lets the crystal soften as it swells and here, as a simplification, takes each frequency as a straight line in the strain, tends to overshoot in insulators.", "The listed modes are at the volume of 0 K, and their Grüneisen parameters are for pressure from all sides. A single mode's is less sure than a group's, above all at a low frequency.", "Left out are defects, melting and other changes of phase, and any anharmonicity beyond the modes' shift with strain.", "A mean coefficient is over the directions, and at one temperature unless a range is named. The bulk moduli are Reuss's bound. Those at 0 and 300 K are the static lattice's at those temperatures' volumes, so they have only the softening that comes from swelling. The modes are grouped by frequency, and their Grüneisen parameters are weighted by heat capacity. Those, the thermal pressures and any compliances are at the volume of 0 K with zero-point motion, and the mean coefficient is the thermal pressure over three times the modulus there.", "Wavevectors q are in the reciprocal axes of the conventional cell.", "The remaining notes are on the crystal's structure and ground state.", "The gap in r²SCAN+rVV10 is typically 20 to 30% too narrow, by our tests."], "values": {"mean_linear_expansion_at_300_K_1e-6_per_K": 4.8, "expansion_by_axis_at_300_K_1e-6_per_K": {"a": 5.2, "b": 5.2, "c": 4.1}, "thermal_pressure_by_axis_at_300_K_MPa_per_K": {"a": 1.0, "b": 1.0, "c": 0.95}, "compliances_at_0_K_per_TPa": {"S11 + S12": 10.3, "S13": -5.42, "S33": 15.7}, "mean_linear_expansion_by_temperature_1e-6_per_K": {"100 K": 1.5, "200 K": 4.0, "300 K": 4.8, "400 K": 5.2, "500 K": 5.4, "700 K": 5.5, "1000 K": 5.6, "1300 K": 5.6}, "mean_linear_expansion_from_300_to_1000_K_1e-6_per_K": 5.4, "fully_quasi_harmonic_expansion_at_300_K_1e-6_per_K": 4.9, "mean_gruneisen_parameter_at_300_K": 0.65, "mean_frequency_by_third_of_the_modes_cm-1": {"lowest": 75, "middle": 189, "highest": 315}, "gruneisen_parameter_by_third_of_the_modes": {"lowest": -0.4, "middle": 1.1, "highest": 1.4}, "part_of_mean_expansion_by_third_of_the_modes_1e-6_per_K": {"lowest": -1.1, "middle": 2.8, "highest": 3.1}, "thermal_pressure_at_300_K_MPa_per_K": 0.98, "zero_point_swelling_percent_of_volume": 0.37, "volume_at_300_K_Å3_per_atom": 25.33, "density_at_300_K_g_per_cm3": 4.78, "static_bulk_modulus_GPa": 69, "bulk_modulus_at_0_K_GPa": 68, "bulk_modulus_at_300_K_GPa": 67, "heat_capacity_at_constant_pressure_at_300_K_J_per_K_mol_atoms": 22.9, "specific_heat_at_300_K_J_per_g_K": 0.314, "calculated_wavevectors": [{"at": "q = (1/4, 0, 1/4)", "percent_of_zone": 25.0, "modes_as_cm-1_and_gruneisen_parameter": [[37, -0.2], [45, 0.0], [65, -0.2], [72, -0.3], [75, -0.3], [83, -0.4], [95, -0.3], [114, -0.3], [116, -0.2], [172, 1.12], [183, 1.14], [192, 1.17], [204, 1.33], [206, 1.33], [215, 1.33], [218, 1.29], [220, 1.29], [222, 1.32], [330, 1.57], [333, 1.54], [344, 1.41], [348, 1.44], [351, 1.47], [365, 1.26]]}, {"at": "q = (1/4, 0, 3/4)", "percent_of_zone": 25.0, "modes_as_cm-1_and_gruneisen_parameter": [[50, -0.6], [60, -0.6], [64, -0.8], [72, -0.8], [73, -0.3], [82, -0.6], [101, -0.5], [105, -0.4], [123, 0.8], [161, 1.0], [176, 1.18], [194, 1.26], [200, 1.28], [210, 1.41], [217, 1.34], [220, 1.28], [221, 1.34], [224, 1.28], [333, 1.62], [336, 1.58], [344, 1.34], [353, 1.35], [355, 1.32], [361, 1.39]]}, {"at": "q = (1/2, 1/4, 1/4)", "percent_of_zone": 50.0, "modes_as_cm-1_and_gruneisen_parameter": [[55, -0.9], [58, -0.7], [63, -0.7], [69, -0.3], [76, -0.3], [81, -0.3], [97, -0.2], [112, -0.2], [142, 1.0], [166, 0.9], [179, 0.95], [180, 0.95], [204, 1.36], [209, 1.37], [216, 1.32], [218, 1.34], [222, 1.36], [223, 1.26], [332, 1.55], [340, 1.44], [344, 1.45], [347, 1.46], [351, 1.49], [358, 1.28]]}]}, "structure": {"cell": {"a": 5.871, "c": 11.689}, "sites": [["In", "4a", 0, 0, 0], ["Al", "4b", 0, 0, 0.5], ["As", "8d", 0.2761, 0.25, 0.125]], "relaxed_in": "r²SCAN+rVV10", "starting_structure": "a calculated one from the Alexandria database"}, "ground_state": {"method": "r²SCAN+rVV10", "program": "dft", "energy_above_hull_meV_per_atom": 0, "magnetic_order": "none"}, "notes_on_the_results": {"notes": ["As a check, another set that samples the zone more coarsely (3 special wavevectors, in supercells of up to 32 atoms) gives a mean coefficient of 4.7 × 10⁻⁶/K and a mean Grüneisen parameter of 0.64, both at 300 K. Along an axis the two sets' coefficients differ by up to 0.7 × 10⁻⁶/K. Both sets were chosen by the learned potentials PET-OMAD and PET-MAD, which give 4.6 and 4.2 × 10⁻⁶/K for the mean coefficient at 300 K, on structures that the potentials relaxed and DFT didn't.", "In the coarser set of wavevectors, the Grüneisen parameters of the groups of modes differ by up to 0.04, and their mean frequencies by up to 1%.", "Modes with a negative Grüneisen parameter cancel 19% of what the rest adds to the mean coefficient. In the coarser set that share is 22%.", "In DFT the crystal has no imaginary mode at the wavevectors that were calculated for these numbers, near the volume that zero-point motion gives it. It is stable throughout the zone in the learned potentials PET-OMAD, PET-MAD and PET-OMat, on structures that the potentials relaxed and DFT didn't.", "A separate calculation of its harmonic spectrum, by frozen waves, found no imaginary mode at its own wavevectors.", "The remaining notes are on the crystal's structure and ground state.", "An estimate puts this formula's other structure higher. It rests on a stored DFT result in the DFT code's r²SCAN, shifted by a fit to the scale of the DFT code's r²SCAN+rVV10. Only the shift depends on a structure that a learned potential relaxed."]}, "run_times": {"this_property": ["The learned potential PET-OMAD, relaxation, and quasi-harmonic phonons in supercells (8-atom unit cell): 2.8 min on 4 vCPUs (AMD EPYC).", "The learned potential PET-MAD, relaxation, and quasi-harmonic phonons in supercells (8-atom unit cell): 4.4 min on 4 vCPUs (AMD EPYC).", "The learned potential PET-OMat, relaxation, and quasi-harmonic phonons in supercells (8-atom unit cell): 62 s on 4 vCPUs (AMD EPYC).", "r²SCAN+rVV10 single point, 12 runs (8 atoms, 147 k-points): 13 to 16 s each on 4 vCPUs (Intel Xeon), summing to 3.0 min.", "r²SCAN+rVV10 single point, 252 runs (32 atoms): from 13 s to 1.9 min (both of those: 32 k-points) on 16 vCPUs, summing to 2.4 h.", "Together these used 39 vCPU-hours."]}}